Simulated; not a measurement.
{"formula": "AgZn4Ga5", "space_group": "C2/m", "property": "optical response and colour of a metal", "method": {"name": "r²SCAN", "program": "dft", "known_error": "In our tests on 21 metals, its reflectance near 633 nm missed the measured one by 4 percentage points in the median, but by 19 to 28 in copper, TiN and AuAl₂, and in an earlier test by 38 in VN."}, "notes": ["The spectrum is that of independent particles, without local fields or spin–orbit coupling. The free electrons' damping isn't calculated, but taken as 0.1 eV. The transitions between bands are smeared by 0.1 eV, and their lifetimes, which would smooth peaks and dips, are left out.", "A reflectance is a flat surface's at normal incidence, and the colour is that of its mirror reflection in daylight. They and ε are means over polarisations. The film is free-standing and has that mean ε, and the sunlight is AM1.5G. The sphere is far smaller than the wavelength, and a value for a range is a mean over photon energy.", "The lowest plasmon is taken as the first energy at which ε₁ rises through zero with an ε₂ under 2, or under 5 if that zero is sharp. The strongest peak of energy loss can lie far higher. Over 8 eV ε₁ often grazes zero, so the plasmon can be many eV wide, and another zero could have counted. Its energy hasn't been tested against measurement."], "values": {"unscreened_plasma_energy_of_free_electrons_eV": 7.56, "least_unscreened_plasma_energy_over_polarisations_eV": 6.29, "polarisation_of_plasmon_and_onset": "in the direction in which the crystal conducts best", "lowest_plasmon_eV": 13.04, "interband_onset_eV": null, "reflectance_percent": {"450 nm": 82, "550 nm": 83, "633 nm": 82, "650 nm": 81}, "permittivity_at_633_nm": {"ε1": -33, "ε2": 31}, "interband_ε2": {"0.5 eV": 186, "0.75 eV": 102, "1 eV": 67, "1.25 eV": 47, "1.5 eV": 37, "2 eV": 29, "3 eV": 11, "5 eV": 2.4}, "plasmonic_quality_−ε1/ε2_at_633_nm": 1.1, "colour_CIELAB": {"L*": 93, "a*": 0, "b*": 0, "C*": 1}, "sunlight_absorbed_by_an_opaque_piece_percent": 17, "daylight_through_a_10_nm_film_percent": 11, "width_of_hyperbolic_range_eV": 0.0, "absorption_of_a_small_sphere_in_water_um2_per_um3": {"400 to 700 nm": 5.5, "700 to 1350 nm": 1.7}, "mean_interband_ε2_from_800_to_2500_nm": 78}, "structure": {"cell": {"a": 13.946, "b": 2.908, "c": 8.253, "beta": 92.17}, "sites": [["Ag", "2a", 0, 0, 0], ["Zn", "4i", 0.1915, 0, 0.0848], ["Zn", "4i", 0.4227, 0, 0.7303], ["Ga", "2c", 0, 0, 0.5], ["Ga", "4i", 0.2411, 0, 0.6356], ["Ga", "4i", 0.386, 0, 0.2044]], "relaxed_in": "r²SCAN", "starting_structure": "a calculated one from the Alexandria database"}, "ground_state": {"method": "r²SCAN", "program": "dft", "energy_above_hull_meV_per_atom": 93, "magnetic_order": "none"}, "notes_on_the_results": {"notes": ["The free electrons' plasma energy is 7.56 eV (9.3 along b, 6.7 at 4° from c and 6.3 nearly perpendicular to the bc plane). The plasmon is given for light polarised in the direction in which the crystal conducts best. With the transitions between bands, the lowest plasmon lies at 13.04 eV, where that polarisation's ε₁ rises through zero and ε₂, with the free electrons' part, is 0.49.", "For light polarised in the direction in which the crystal conducts best, the ε₂ of the transitions between bands is already over 1 at 0.3 eV, the lowest energy that is looked at, so no onset is given. A clear window, in which it stays under 1 just above the plasmon, is looked for only where the plasmon lies under 5 eV.", "At 633 nm, by axis, ε is −46 + 15i along b, −29 + 37i at 18° from c and −25 + 42i at 16° from a. Depending on the polarisation, the reflectance runs from 76 to 92%, a contrast of 16 points.", "The absorption of a small sphere of it in water has no strong, clear peak between 0.5 and 5 eV, but rises to 66 μm² per μm³ by 5 eV. The sphere's plasmon needs ε₁ near −3.5 and a small ε₂."]}, "run_times": {"this_property": ["r²SCAN single point with independent-particle optics (10 atoms, 432 k-points, 216-point k-mesh for the optics, 119 bands, k·p interpolation between the k-points): 48 s on 16 vCPUs (AMD EPYC)."]}}